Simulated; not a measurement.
{"material": "amorphous Al₀.₅Si₀.₅O₁.₀₇N₀.₄₆ on GaN", "family": "amorphous insulators on GaN and silicon carbide", "design": {"channel": "GaN", "host": "Al", "guest": "Si", "share": 0.5, "nitrogen": 0.3}, "what": "one periodic stack of amorphous Al₀.₅Si₀.₅O₁.₀₇N₀.₄₆ and GaN(0001), with two interfaces", "formula": "Al26Ga120H18N146O61Si26", "method": "Quenched from the melt with the learned potential PET-MAD, and partly relaxed in r²SCAN with the channel's inner planes held. The barriers use this stack's line-up, HSE06 edges for the channel, and dielectric-dependent PBE0 edges for the vibrating glass. The channel is two mirrored halves, whose backs are capped with hydrogen and face each other across a gap.", "check_against_measurements": {"summary": "Barriers for holes were compared with 18 photoemission values from three groups, mostly of simple oxides on GaN. A change of insulator within one group's values was 0.63 eV off, against 1.03 eV for predicting no change, but among the metal oxides alone it was hardly better than predicting no change. Barriers for electrons failed the same check (1.6 eV off, no better than no change), and oxynitrides, the interface's own dipole and the other properties are unchecked.", "properties": {"barrier for holes": {"bar": "missed, with an error in a change of 0.63 eV, where 0.5 was allowed and predicting no change gives 1.03", "least_change_taken_as_resolved": "0.65 eV"}}, "failed": {"barrier for electrons": "an error in a change of 1.63 eV, against a bar of 0.50 and 1.60 for predicting no change"}}, "known_limit": "Against 12 measured cases on GaN and SiC, ten of this method's conduction edges were within about 0.8 eV, as often high as low. MgO's was about 3 eV too low, and that of an oxide of Al and Ti 1.5 eV too high. So a change in the barrier for electrons between insulators was no better than predicting none.", "caveats": ["By our own rule, a cell is partly crystallised if its cations' strongest Bragg peak is over half a perfect crystal's. Glassy ones have 0.15 to 0.4 of it, and some lie between.", "The hybrid's gaps of these glasses can miss those of real films by about 2 eV either way. Silica's is 9.9 eV against a measured 8.9 (Afanas'ev and Stesmans, 2000), and MgO's barriers on GaN are 2.3 eV for holes and 0.1 for electrons, against a measured 1.2 and 2.8 (Supardan and colleagues, 2019)."], "against_photoemission": "This very pair wasn't compared. In the check's Al₂O₃ on GaN, the insulator's conduction edge over the channel's valence edge is 0.13 eV above the median of 3 series of measurements (whose values span 0.8 eV), and the barrier for holes is within 0.1 eV of the median of 2 series of measurements (whose values span 0.8 eV). In the check's Al₀.₆₄Ti₀.₃₆O₁.₆₈ on GaN, the insulator's conduction edge over the channel's valence edge is 1.55 eV above one group's measured value, and the barrier for holes is 0.66 eV above one group's measured value. In the check's SiO₂ on GaN, the barrier for holes is within 0.1 eV of the median of 2 series of measurements (whose values span 1.2 eV). Nitrogen moves the valence edge, and this design may miss by another amount.", "quench_ps": 13.8, "partly_crystallised": false, "strongest_bragg_peak_of_the_cations": 0.256, "barriers_ev": {"electrons": 2.694, "holes": 0.567}, "r2scan_gap_at_one_k_point_ev": 1.306, "largest_force_left_ev_angstrom": 0.199, "structure_from_learned_potential": {"lattice_angstrom": [[9.567, 5.524, 0.0], [-9.567, 5.524, 0.0], [0.0, 0.0, 47.18]], "sites_fractional": [["Ga", 0.0076, 0.5188, 0.5967], ["Ga", 0.1683, 0.828, 0.5939], ["Ga", 0.0021, 0.0027, 0.5915], ["Ga", 0.1723, 0.3412, 0.5948], ["Ga", 0.3434, 0.6679, 0.5914], ["Ga", 0.3349, 0.1684, 0.5866], ["Ga", 0.5132, 0.493, 0.5987], ["Ga", 0.6742, 0.8401, 0.6002], ["Ga", 0.5115, 0.0048, 0.5953], ["Ga", 0.66, 0.3493, 0.5989], ["Ga", 0.833, 0.6721, 0.5934], ["Ga", 0.838, 0.1767, 0.5967], ["N", 0.1757, 0.6711, 0.579], ["N", 0.3369, 0.9992, 0.5828], ["N", 0.1683, 0.17, 0.5798], ["N", 0.3455, 0.4982, 0.5823], ["N", 0.5112, 0.8383, 0.5815], ["N", 0.4984, 0.3306, 0.578], ["N", 0.6638, 0.6716, 0.5824], ["N", 0.8328, 0.0038, 0.582], ["N", 0.6721, 0.1819, 0.5837], ["N", 0.8343, 0.5036, 0.5821], ["N", 0.0092, 0.8389, 0.5802], ["N", 0.0057, 0.347, 0.5826], ["Ga", 0.1667, 0.6661, 0.5386], ["Ga", 0.334, 0.9978, 0.5392], ["Ga", 0.1656, 0.1675, 0.5383], ["Ga", 0.3359, 0.4987, 0.5403], ["Ga", 0.503, 0.8342, 0.54], ["Ga", 0.5024, 0.3356, 0.538], ["Ga", 0.6649, 0.6678, 0.5408], ["Ga", 0.8306, 0.9995, 0.5402], ["Ga", 0.6684, 0.1706, 0.5412], ["Ga", 0.8332, 0.4992, 0.5405], ["Ga", 0.001, 0.8333, 0.5389], ["Ga", 0.0004, 0.3357, 0.5407], ["N", 0.0, 0.5, 0.5261], ["N", 0.1667, 0.8333, 0.5261], ["N", 0.0, 0.0, 0.5261], ["N", 0.1667, 0.3333, 0.5261], ["N", 0.3333, 0.6667, 0.5261], ["N", 0.3333, 0.1667, 0.5261], ["N", 0.5, 0.5, 0.5261], ["N", 0.6667, 0.8333, 0.5261], ["N", 0.5, 0.0, 0.5261], ["N", 0.6667, 0.3333, 0.5261], ["N", 0.8333, 0.6667, 0.5261], ["N", 0.8333, 0.1667, 0.5261], ["Ga", 0.0, 0.5, 0.4846], ["Ga", 0.1667, 0.8333, 0.4846], ["Ga", 0.0, 0.0, 0.4846], ["Ga", 0.1667, 0.3333, 0.4846], ["Ga", 0.3333, 0.6667, 0.4846], ["Ga", 0.3333, 0.1667, 0.4846], ["Ga", 0.5, 0.5, 0.4846], ["Ga", 0.6667, 0.8333, 0.4846], ["Ga", 0.5, 0.0, 0.4846], ["Ga", 0.6667, 0.3333, 0.4846], ["Ga", 0.8333, 0.6667, 0.4846], ["Ga", 0.8333, 0.1667, 0.4846], ["N", 0.1667, 0.6667, 0.471], ["N", 0.3333, 1.0, 0.471], ["N", 0.1667, 0.1667, 0.471], ["N", 0.3333, 0.5, 0.471], ["N", 0.5, 0.8333, 0.471], ["N", 0.5, 0.3333, 0.471], ["N", 0.6667, 0.6667, 0.471], ["N", 0.8333, 1.0, 0.471], ["N", 0.6667, 0.1667, 0.471], ["N", 0.8333, 0.5, 0.471], ["N", 0.0, 0.8333, 0.471], ["N", 1.0, 0.3333, 0.471], ["Ga", 0.1667, 0.6667, 0.4295], ["Ga", 0.3333, 1.0, 0.4295], ["Ga", 0.1667, 0.1667, 0.4295], ["Ga", 0.3333, 0.5, 0.4295], ["Ga", 0.5, 0.8333, 0.4295], ["Ga", 0.5, 0.3333, 0.4295], ["Ga", 0.6667, 0.6667, 0.4295], ["Ga", 0.8333, 1.0, 0.4295], ["Ga", 0.6667, 0.1667, 0.4295], ["Ga", 0.8333, 0.5, 0.4295], ["Ga", 0.0, 0.8333, 0.4295], ["Ga", 1.0, 0.3333, 0.4295], ["N", 0.0, 0.5, 0.416], ["N", 0.1667, 0.8333, 0.416], ["N", 0.0, 0.0, 0.416], ["N", 0.1667, 0.3333, 0.416], ["N", 0.3333, 0.6667, 0.416], ["N", 0.3333, 0.1667, 0.416], ["N", 0.5, 0.5, 0.416], ["N", 0.6667, 0.8333, 0.416], ["N", 0.5, 0.0, 0.416], ["N", 0.6667, 0.3333, 0.416], ["N", 0.8333, 0.6667, 0.416], ["N", 0.8333, 0.1667, 0.416], ["Ga", 0.0, 0.5, 0.3745], ["Ga", 0.1667, 0.8333, 0.3745], ["Ga", 0.0, 0.0, 0.3745], ["Ga", 0.1667, 0.3333, 0.3745], ["Ga", 0.3333, 0.6667, 0.3745], ["Ga", 0.3333, 0.1667, 0.3745], ["Ga", 0.5, 0.5, 0.3745], ["Ga", 0.6667, 0.8333, 0.3745], ["Ga", 0.5, 0.0, 0.3745], ["Ga", 0.6667, 0.3333, 0.3745], ["Ga", 0.8333, 0.6667, 0.3745], ["Ga", 0.8333, 0.1667, 0.3745], ["N", 0.1667, 0.6667, 0.3609], ["N", 0.3333, 1.0, 0.3609], ["N", 0.1667, 0.1667, 0.3609], ["N", 0.3333, 0.5, 0.3609], ["N", 0.5, 0.8333, 0.3609], ["N", 0.5, 0.3333, 0.3609], ["N", 0.6667, 0.6667, 0.3609], ["N", 0.8333, 1.0, 0.3609], ["N", 0.6667, 0.1667, 0.3609], ["N", 0.8333, 0.5, 0.3609], ["N", 0.0, 0.8333, 0.3609], ["N", 1.0, 0.3333, 0.3609], ["H", 0.3333, 1.0, 0.3393], ["H", 0.1667, 0.1667, 0.3393], ["H", 0.3333, 0.5, 0.3393], ["H", 0.5, 0.8333, 0.3393], ["H", 0.6667, 0.6667, 0.3393], ["H", 0.6667, 0.1667, 0.3393], ["H", 0.8333, 0.5, 0.3393], ["H", 0.0, 0.8333, 0.3393], ["H", 1.0, 0.3333, 0.3393], ["Ga", 0.9966, 0.4951, 0.0028], ["Ga", 0.1632, 0.8265, 0.002], ["Ga", 0.0008, 0.0099, 0.0024], ["Ga", 0.1676, 0.3317, 0.9997], ["Ga", 0.3373, 0.6711, 0.9982], ["Ga", 0.3372, 0.165, 0.9954], ["Ga", 0.4985, 0.498, 0.0022], ["Ga", 0.6635, 0.832, 0.0034], ["Ga", 0.5031, 0.9997, 0.0016], ["Ga", 0.6681, 0.3327, 0.0027], ["Ga", 0.8329, 0.6728, 0.9996], ["Ga", 0.8352, 0.1627, 0.9979], ["N", 0.1676, 0.6609, 0.0141], ["N", 0.331, 0.9973, 0.0122], ["N", 0.1782, 0.1714, 0.0135], ["N", 0.334, 0.5037, 0.0133], ["N", 0.4966, 0.8304, 0.0151], ["N", 0.4994, 0.3297, 0.0132], ["N", 0.6669, 0.6638, 0.0145], ["N", 0.8273, 0.9989, 0.0153], ["N", 0.6695, 0.1676, 0.0142], ["N", 0.8337, 0.5059, 0.0135], ["N", 0.9993, 0.8378, 0.013], ["N", 0.9995, 0.329, 0.0136], ["Ga", 0.1681, 0.6657, 0.0554], ["Ga", 0.3334, 0.001, 0.0544], ["Ga", 0.17, 0.1684, 0.0547], ["Ga", 0.333, 0.5011, 0.0547], ["Ga", 0.4987, 0.8322, 0.0557], ["Ga", 0.4987, 0.3317, 0.0549], ["Ga", 0.667, 0.6661, 0.0557], ["Ga", 0.8323, 0.0007, 0.0558], ["Ga", 0.6678, 0.1663, 0.0552], ["Ga", 0.8333, 0.5013, 0.0555], ["Ga", 0.9996, 0.834, 0.0551], ["Ga", 0.9998, 0.3314, 0.055], ["N", 0.0, 0.5, 0.0686], ["N", 0.1667, 0.8333, 0.0686], ["N", 0.0, 0.0, 0.0686], ["N", 0.1667, 0.3333, 0.0686], ["N", 0.3333, 0.6667, 0.0686], ["N", 0.3333, 0.1667, 0.0686], ["N", 0.5, 0.5, 0.0686], ["N", 0.6667, 0.8333, 0.0686], ["N", 0.5, 0.0, 0.0686], ["N", 0.6667, 0.3333, 0.0686], ["N", 0.8333, 0.6667, 0.0686], ["N", 0.8333, 0.1667, 0.0686], ["Ga", 0.0, 0.5, 0.1101], ["Ga", 0.1667, 0.8333, 0.1101], ["Ga", 0.0, 0.0, 0.1101], ["Ga", 0.1667, 0.3333, 0.1101], ["Ga", 0.3333, 0.6667, 0.1101], ["Ga", 0.3333, 0.1667, 0.1101], ["Ga", 0.5, 0.5, 0.1101], ["Ga", 0.6667, 0.8333, 0.1101], ["Ga", 0.5, 0.0, 0.1101], ["Ga", 0.6667, 0.3333, 0.1101], ["Ga", 0.8333, 0.6667, 0.1101], ["Ga", 0.8333, 0.1667, 0.1101], ["N", 0.1667, 0.6667, 0.1237], ["N", 0.3333, 1.0, 0.1237], ["N", 0.1667, 0.1667, 0.1237], ["N", 0.3333, 0.5, 0.1237], ["N", 0.5, 0.8333, 0.1237], ["N", 0.5, 0.3333, 0.1237], ["N", 0.6667, 0.6667, 0.1237], ["N", 0.8333, 1.0, 0.1237], ["N", 0.6667, 0.1667, 0.1237], ["N", 0.8333, 0.5, 0.1237], ["N", 0.0, 0.8333, 0.1237], ["N", 1.0, 0.3333, 0.1237], ["Ga", 0.1667, 0.6667, 0.1651], ["Ga", 0.3333, 1.0, 0.1651], ["Ga", 0.1667, 0.1667, 0.1651], ["Ga", 0.3333, 0.5, 0.1651], ["Ga", 0.5, 0.8333, 0.1651], ["Ga", 0.5, 0.3333, 0.1651], ["Ga", 0.6667, 0.6667, 0.1651], ["Ga", 0.8333, 1.0, 0.1651], ["Ga", 0.6667, 0.1667, 0.1651], ["Ga", 0.8333, 0.5, 0.1651], ["Ga", 0.0, 0.8333, 0.1651], ["Ga", 1.0, 0.3333, 0.1651], ["N", 0.0, 0.5, 0.1787], ["N", 0.1667, 0.8333, 0.1787], ["N", 0.0, 0.0, 0.1787], ["N", 0.1667, 0.3333, 0.1787], ["N", 0.3333, 0.6667, 0.1787], ["N", 0.3333, 0.1667, 0.1787], ["N", 0.5, 0.5, 0.1787], ["N", 0.6667, 0.8333, 0.1787], ["N", 0.5, 0.0, 0.1787], ["N", 0.6667, 0.3333, 0.1787], ["N", 0.8333, 0.6667, 0.1787], ["N", 0.8333, 0.1667, 0.1787], ["Ga", 0.0, 0.5, 0.2202], ["Ga", 0.1667, 0.8333, 0.2202], ["Ga", 0.0, 0.0, 0.2202], ["Ga", 0.1667, 0.3333, 0.2202], ["Ga", 0.3333, 0.6667, 0.2202], ["Ga", 0.3333, 0.1667, 0.2202], ["Ga", 0.5, 0.5, 0.2202], ["Ga", 0.6667, 0.8333, 0.2202], ["Ga", 0.5, 0.0, 0.2202], ["Ga", 0.6667, 0.3333, 0.2202], ["Ga", 0.8333, 0.6667, 0.2202], ["Ga", 0.8333, 0.1667, 0.2202], ["N", 0.1667, 0.6667, 0.2338], ["N", 0.3333, 1.0, 0.2338], ["N", 0.1667, 0.1667, 0.2338], ["N", 0.3333, 0.5, 0.2338], ["N", 0.5, 0.8333, 0.2338], ["N", 0.5, 0.3333, 0.2338], ["N", 0.6667, 0.6667, 0.2338], ["N", 0.8333, 1.0, 0.2338], ["N", 0.6667, 0.1667, 0.2338], ["N", 0.8333, 0.5, 0.2338], ["N", 0.0, 0.8333, 0.2338], ["N", 1.0, 0.3333, 0.2338], ["H", 0.3333, 1.0, 0.2554], ["H", 0.1667, 0.1667, 0.2554], ["H", 0.3333, 0.5, 0.2554], ["H", 0.5, 0.8333, 0.2554], ["H", 0.6667, 0.6667, 0.2554], ["H", 0.6667, 0.1667, 0.2554], ["H", 0.8333, 0.5, 0.2554], ["H", 0.0, 0.8333, 0.2554], ["H", 1.0, 0.3333, 0.2554], ["Si", 0.6373, 0.4907, 0.6631], ["N", 0.8067, 0.5241, 0.6718], ["O", 0.6417, 0.7946, 0.9654], ["O", 0.0458, 0.8217, 0.8101], ["O", 0.7431, 0.8893, 0.8683], ["O", 0.5287, 0.9849, 0.9644], ["N", 0.1606, 0.6982, 0.7716], ["O", 0.5296, 0.8945, 0.9127], ["Al", 0.3498, 0.4569, 0.8764], ["N", 0.3502, 0.3999, 0.814], ["Si", 0.6375, 0.5731, 0.8964], ["Si", 0.0791, 0.6998, 0.8036], ["N", 0.5069, 0.0985, 0.6803], ["Si", 0.4369, 0.8771, 0.9403], ["O", 0.2227, 0.852, 0.706], ["Si", 0.2873, 0.0503, 0.9306], ["Si", 0.2354, 0.4273, 0.793], ["N", 0.0847, 0.3867, 0.8107], ["N", 0.3418, 0.5947, 0.7778], ["N", 0.2728, 0.5578, 0.8638], ["O", 0.1581, 0.3026, 0.6327], ["O", 0.8006, 0.689, 0.8868], ["Si", 0.313, 0.5083, 0.7456], ["Si", 0.442, 0.1874, 0.6966], ["O", 0.4269, 0.8558, 0.7959], ["Al", 0.0558, 0.9846, 0.8111], ["O", 0.5646, 0.7208, 0.8168], ["Si", 0.4718, 0.9642, 0.659], ["O", 0.7418, 0.1114, 0.8696], ["N", 0.1658, 0.6756, 0.8329], ["Al", 0.9947, 0.5001, 0.9005], ["O", 0.2205, 0.3553, 0.7615], ["Al", 0.1613, 0.4682, 0.6907], ["N", 0.3418, 0.6936, 0.9537], ["O", 0.4083, 0.8158, 0.7405], ["O", 0.2719, 0.1222, 0.6824], ["Si", 0.3124, 0.7136, 0.8504], ["O", 0.0301, 0.137, 0.677], ["O", 0.0389, 0.6584, 0.9173], ["O", 0.1457, 0.1394, 0.7255], ["Al", 0.325, 0.7627, 0.7073], ["O", 0.1157, 0.4776, 0.9206], ["N", 0.3737, 0.182, 0.9548], ["O", 0.8893, 0.0342, 0.7431], ["O", 0.3217, 0.6571, 0.6292], ["O", 0.666, 0.0498, 0.748], ["O", 0.7035, 0.3696, 0.8648], ["O", 0.9988, 0.8682, 0.7374], ["N", 0.2165, 0.5637, 0.7259], ["O", 0.4501, 0.5302, 0.7283], ["Al", 0.8105, 0.0307, 0.8402], ["Al", 0.9383, 0.3838, 0.7913], ["O", 0.1108, 0.7492, 0.9659], ["N", 0.5636, 0.598, 0.6734], ["O", 0.1953, 0.3885, 0.9623], ["Al", 0.1076, 0.4853, 0.8424], ["O", 0.9661, 0.4156, 0.8677], ["O", 0.9834, 0.4169, 0.7563], ["Al", 0.5279, 0.356, 0.9456], ["O", 0.2107, 0.0887, 0.8335], ["Si", 0.3384, 0.7466, 0.7704], ["Si", 0.7303, 0.7759, 0.9406], ["Si", 0.9327, 0.6602, 0.6522], ["O", 0.2231, 0.6421, 0.6773], ["O", 0.6559, 0.4947, 0.8197], ["Si", 0.5962, 0.4001, 0.8493], ["Al", 0.8758, 0.4434, 0.6965], ["Al", 0.7873, 0.2841, 0.8757], ["O", 0.1112, 0.9637, 0.938], ["O", 0.7477, 0.0982, 0.6999], ["O", 0.9892, 0.6029, 0.7214], ["O", 0.8386, 0.7183, 0.9569], ["Al", 0.2058, 0.9327, 0.6741], ["Al", 0.01, 0.7753, 0.9401], ["Si", 0.8208, 0.3421, 0.9492], ["Al", 0.6288, 0.1426, 0.7156], ["N", 0.054, 0.6331, 0.6327], ["O", 0.2521, 0.2781, 0.8647], ["Al", 0.0364, 0.7797, 0.713], ["N", 0.4724, 0.8514, 0.8516], ["O", 0.8314, 0.3546, 0.9139], ["Si", 0.1702, 0.3666, 0.9291], ["Al", 0.0065, 0.0545, 0.9356], ["N", 0.4792, 0.1761, 0.7307], ["Al", 0.606, 0.9297, 0.8799], ["N", 0.5261, 0.3715, 0.6926], ["O", 0.8185, 0.207, 0.9608], ["O", 0.7423, 0.3322, 0.7188], ["N", 0.2661, 0.3761, 0.6903], ["N", 0.6914, 0.0025, 0.8121], ["Si", 0.2225, 0.7011, 0.6455], ["Al", 0.8869, 0.8642, 0.6497], ["Si", 0.0148, 0.1724, 0.6439], ["O", 0.0854, 0.0569, 0.7783], ["Si", 0.4446, 0.4723, 0.6956], ["O", 0.46, 0.2574, 0.84], ["O", 0.015, 0.947, 0.8791], ["O", 0.5669, 0.9963, 0.6314], ["Al", 0.4428, 0.5922, 0.9413], ["N", 0.2941, 0.8817, 0.6475], ["N", 0.8487, 0.9098, 0.9211], ["N", 0.009, 0.8177, 0.6744], ["O", 0.9603, 0.0383, 0.8314], ["O", 0.4783, 0.8408, 0.6799], ["O", 0.3187, 0.9194, 0.931], ["Si", 0.0293, 0.0213, 0.7465], ["Al", 0.1757, 0.0902, 0.8725], ["Si", 0.1767, 0.2004, 0.6942], ["O", 0.8792, 0.1764, 0.6343], ["O", 0.9284, 0.5469, 0.8015], ["O", 0.7213, 0.8602, 0.6445], ["O", 0.6848, 0.3544, 0.9613], ["N", 0.5977, 0.6685, 0.9184], ["N", 0.5364, 0.5074, 0.8653], ["Al", 0.6129, 0.7866, 0.676], ["O", 0.6692, 0.4715, 0.7614], ["Al", 0.7389, 0.4437, 0.7912], ["O", 0.4938, 0.4852, 0.9627], ["Si", 0.7546, 0.9996, 0.7238], ["Si", 0.5427, 0.8556, 0.8176], ["Al", 0.1409, 0.6227, 0.9463], ["Si", 0.0837, 0.5697, 0.7448], ["Si", 0.3162, 0.2582, 0.8331], ["O", 0.6081, 0.4336, 0.9136], ["O", 0.9669, 0.4806, 0.9621], ["O", 0.9875, 0.3898, 0.6853], ["Si", 0.8531, 0.8592, 0.8871], ["Al", 0.6871, 0.1084, 0.7833], ["O", 0.3301, 0.4509, 0.9151], ["N", 0.8462, 0.7097, 0.6308], ["O", 0.0069, 0.0227, 0.6314], ["O", 0.9881, 0.0887, 0.9699], ["Al", 0.6098, 0.3625, 0.7327], ["O", 0.0848, 0.2122, 0.9165], ["O", 0.6964, 0.8476, 0.7092], ["N", 0.5876, 0.4245, 0.629], ["N", 0.7486, 0.2829, 0.7952], ["Al", 0.5271, 0.5546, 0.821], ["O", 0.2923, 0.1012, 0.8985]]}, "structure_after_r2scan": {"lattice_angstrom": [[9.567, 5.524, 0.0], [-9.567, 5.524, 0.0], [0.0, 0.0, 47.18]], "sites_fractional": [["Ga", 0.999, 0.5151, 0.5969], ["Ga", 0.1698, 0.8325, 0.5954], ["Ga", 0.9978, 0.0004, 0.5916], ["Ga", 0.1661, 0.3383, 0.5952], ["Ga", 0.3358, 0.6655, 0.5919], ["Ga", 0.3334, 0.1701, 0.5875], ["Ga", 0.5078, 0.4914, 0.5981], ["Ga", 0.6684, 0.836, 0.5996], ["Ga", 0.5073, 0.0041, 0.5952], ["Ga", 0.6532, 0.3472, 0.5987], ["Ga", 0.8292, 0.6702, 0.5931], ["Ga", 0.8329, 0.1745, 0.5955], ["N", 0.1692, 0.6711, 0.5797], ["N", 0.3357, 0.0011, 0.5824], ["N", 0.1647, 0.1685, 0.5802], ["N", 0.3394, 0.4966, 0.5826], ["N", 0.5053, 0.8359, 0.5819], ["N", 0.4953, 0.3309, 0.5773], ["N", 0.6596, 0.6694, 0.5817], ["N", 0.8287, 0.0012, 0.5815], ["N", 0.6675, 0.1795, 0.5833], ["N", 0.8279, 0.5009, 0.5818], ["N", 0.0071, 0.8379, 0.5808], ["N", 0.0014, 0.3453, 0.5823], ["Ga", 0.166, 0.6665, 0.5392], ["Ga", 0.3337, 0.9983, 0.5395], ["Ga", 0.1655, 0.1675, 0.5387], ["Ga", 0.3353, 0.4985, 0.5406], ["Ga", 0.5024, 0.8337, 0.5403], ["Ga", 0.5019, 0.3352, 0.5377], ["Ga", 0.6643, 0.6674, 0.5406], ["Ga", 0.8303, 0.9991, 0.5401], ["Ga", 0.6674, 0.1704, 0.5412], ["Ga", 0.8323, 0.4989, 0.5405], ["Ga", 0.0012, 0.8332, 0.5394], ["Ga", 0.0, 0.3358, 0.5407], ["N", 0.0, 0.5, 0.5261], ["N", 0.1667, 0.8333, 0.5261], ["N", 0.0, 0.0, 0.5261], ["N", 0.1667, 0.3333, 0.5261], ["N", 0.3333, 0.6667, 0.5261], ["N", 0.3333, 0.1667, 0.5261], ["N", 0.5, 0.5, 0.5261], ["N", 0.6667, 0.8333, 0.5261], ["N", 0.5, 0.0, 0.5261], ["N", 0.6667, 0.3333, 0.5261], ["N", 0.8333, 0.6667, 0.5261], ["N", 0.8333, 0.1667, 0.5261], ["Ga", 0.0, 0.5, 0.4846], ["Ga", 0.1667, 0.8333, 0.4846], ["Ga", 0.0, 0.0, 0.4846], ["Ga", 0.1667, 0.3333, 0.4846], ["Ga", 0.3333, 0.6667, 0.4846], ["Ga", 0.3333, 0.1667, 0.4846], ["Ga", 0.5, 0.5, 0.4846], ["Ga", 0.6667, 0.8333, 0.4846], ["Ga", 0.5, 0.0, 0.4846], ["Ga", 0.6667, 0.3333, 0.4846], ["Ga", 0.8333, 0.6667, 0.4846], ["Ga", 0.8333, 0.1667, 0.4846], ["N", 0.1667, 0.6667, 0.471], ["N", 0.3333, 1.0, 0.471], ["N", 0.1667, 0.1667, 0.471], ["N", 0.3333, 0.5, 0.471], ["N", 0.5, 0.8333, 0.471], ["N", 0.5, 0.3333, 0.471], ["N", 0.6667, 0.6667, 0.471], ["N", 0.8333, 1.0, 0.471], ["N", 0.6667, 0.1667, 0.471], ["N", 0.8333, 0.5, 0.471], ["N", 0.0, 0.8333, 0.471], ["N", 1.0, 0.3333, 0.471], ["Ga", 0.1667, 0.6667, 0.4295], ["Ga", 0.3333, 1.0, 0.4295], ["Ga", 0.1667, 0.1667, 0.4295], ["Ga", 0.3333, 0.5, 0.4295], ["Ga", 0.5, 0.8333, 0.4295], ["Ga", 0.5, 0.3333, 0.4295], ["Ga", 0.6667, 0.6667, 0.4295], ["Ga", 0.8333, 1.0, 0.4295], ["Ga", 0.6667, 0.1667, 0.4295], ["Ga", 0.8333, 0.5, 0.4295], ["Ga", 0.0, 0.8333, 0.4295], ["Ga", 1.0, 0.3333, 0.4295], ["N", 0.0, 0.5, 0.416], ["N", 0.1667, 0.8333, 0.416], ["N", 0.0, 0.0, 0.416], ["N", 0.1667, 0.3333, 0.416], ["N", 0.3333, 0.6667, 0.416], ["N", 0.3333, 0.1667, 0.416], ["N", 0.5, 0.5, 0.416], ["N", 0.6667, 0.8333, 0.416], ["N", 0.5, 0.0, 0.416], ["N", 0.6667, 0.3333, 0.416], ["N", 0.8333, 0.6667, 0.416], ["N", 0.8333, 0.1667, 0.416], ["Ga", 0.0, 0.5, 0.3745], ["Ga", 0.1667, 0.8333, 0.3745], ["Ga", 0.0, 0.0, 0.3745], ["Ga", 0.1667, 0.3333, 0.3745], ["Ga", 0.3333, 0.6667, 0.3745], ["Ga", 0.3333, 0.1667, 0.3745], ["Ga", 0.5, 0.5, 0.3745], ["Ga", 0.6667, 0.8333, 0.3745], ["Ga", 0.5, 0.0, 0.3745], ["Ga", 0.6667, 0.3333, 0.3745], ["Ga", 0.8333, 0.6667, 0.3745], ["Ga", 0.8333, 0.1667, 0.3745], ["N", 0.1667, 0.6667, 0.3609], ["N", 0.3333, 1.0, 0.3609], ["N", 0.1667, 0.1667, 0.3609], ["N", 0.3333, 0.5, 0.3609], ["N", 0.5, 0.8333, 0.3609], ["N", 0.5, 0.3333, 0.3609], ["N", 0.6667, 0.6667, 0.3609], ["N", 0.8333, 1.0, 0.3609], ["N", 0.6667, 0.1667, 0.3609], ["N", 0.8333, 0.5, 0.3609], ["N", 0.0, 0.8333, 0.3609], ["N", 1.0, 0.3333, 0.3609], ["H", 0.3333, 1.0, 0.3393], ["H", 0.1667, 0.1667, 0.3393], ["H", 0.3333, 0.5, 0.3393], ["H", 0.5, 0.8333, 0.3393], ["H", 0.6667, 0.6667, 0.3393], ["H", 0.6667, 0.1667, 0.3393], ["H", 0.8333, 0.5, 0.3393], ["H", 0.0, 0.8333, 0.3393], ["H", 1.0, 0.3333, 0.3393], ["Ga", 0.9952, 0.4935, 0.0023], ["Ga", 0.1615, 0.824, 0.0011], ["Ga", 0.0002, 0.0081, 0.0019], ["Ga", 0.1664, 0.3306, 0.9992], ["Ga", 0.3366, 0.6699, 0.9974], ["Ga", 0.335, 0.1617, 0.9947], ["Ga", 0.497, 0.4958, 0.0021], ["Ga", 0.6646, 0.8318, 0.0031], ["Ga", 0.5023, 0.9976, 0.0003], ["Ga", 0.6674, 0.3303, 0.003], ["Ga", 0.8317, 0.671, 0.9991], ["Ga", 0.8345, 0.1608, 0.9979], ["N", 0.1666, 0.6591, 0.0137], ["N", 0.33, 0.9947, 0.0118], ["N", 0.1772, 0.1707, 0.0132], ["N", 0.3327, 0.5025, 0.0131], ["N", 0.4963, 0.8293, 0.0146], ["N", 0.498, 0.3272, 0.0131], ["N", 0.6658, 0.6622, 0.0143], ["N", 0.8282, 0.9984, 0.0154], ["N", 0.6678, 0.1644, 0.0141], ["N", 0.833, 0.5044, 0.0136], ["N", 0.9988, 0.836, 0.0129], ["N", 0.9988, 0.328, 0.0135], ["Ga", 0.1679, 0.6656, 0.0551], ["Ga", 0.3332, 0.0006, 0.054], ["Ga", 0.1698, 0.1684, 0.0544], ["Ga", 0.3326, 0.5011, 0.0545], ["Ga", 0.4985, 0.8323, 0.0553], ["Ga", 0.4984, 0.3313, 0.0547], ["Ga", 0.667, 0.6659, 0.0555], ["Ga", 0.8325, 0.0008, 0.0558], ["Ga", 0.6672, 0.1654, 0.0551], ["Ga", 0.8334, 0.5014, 0.0553], ["Ga", 0.9995, 0.8339, 0.0548], ["Ga", 0.9997, 0.3314, 0.0548], ["N", 0.0, 0.5, 0.0686], ["N", 0.1667, 0.8333, 0.0686], ["N", 0.0, 0.0, 0.0686], ["N", 0.1667, 0.3333, 0.0686], ["N", 0.3333, 0.6667, 0.0686], ["N", 0.3333, 0.1667, 0.0686], ["N", 0.5, 0.5, 0.0686], ["N", 0.6667, 0.8333, 0.0686], ["N", 0.5, 0.0, 0.0686], ["N", 0.6667, 0.3333, 0.0686], ["N", 0.8333, 0.6667, 0.0686], ["N", 0.8333, 0.1667, 0.0686], ["Ga", 0.0, 0.5, 0.1101], ["Ga", 0.1667, 0.8333, 0.1101], ["Ga", 0.0, 0.0, 0.1101], ["Ga", 0.1667, 0.3333, 0.1101], ["Ga", 0.3333, 0.6667, 0.1101], ["Ga", 0.3333, 0.1667, 0.1101], ["Ga", 0.5, 0.5, 0.1101], ["Ga", 0.6667, 0.8333, 0.1101], ["Ga", 0.5, 0.0, 0.1101], ["Ga", 0.6667, 0.3333, 0.1101], ["Ga", 0.8333, 0.6667, 0.1101], ["Ga", 0.8333, 0.1667, 0.1101], ["N", 0.1667, 0.6667, 0.1237], ["N", 0.3333, 1.0, 0.1237], ["N", 0.1667, 0.1667, 0.1237], ["N", 0.3333, 0.5, 0.1237], ["N", 0.5, 0.8333, 0.1237], ["N", 0.5, 0.3333, 0.1237], ["N", 0.6667, 0.6667, 0.1237], ["N", 0.8333, 1.0, 0.1237], ["N", 0.6667, 0.1667, 0.1237], ["N", 0.8333, 0.5, 0.1237], ["N", 0.0, 0.8333, 0.1237], ["N", 1.0, 0.3333, 0.1237], ["Ga", 0.1667, 0.6667, 0.1651], ["Ga", 0.3333, 1.0, 0.1651], ["Ga", 0.1667, 0.1667, 0.1651], ["Ga", 0.3333, 0.5, 0.1651], ["Ga", 0.5, 0.8333, 0.1651], ["Ga", 0.5, 0.3333, 0.1651], ["Ga", 0.6667, 0.6667, 0.1651], ["Ga", 0.8333, 1.0, 0.1651], ["Ga", 0.6667, 0.1667, 0.1651], ["Ga", 0.8333, 0.5, 0.1651], ["Ga", 0.0, 0.8333, 0.1651], ["Ga", 1.0, 0.3333, 0.1651], ["N", 0.0, 0.5, 0.1787], ["N", 0.1667, 0.8333, 0.1787], ["N", 0.0, 0.0, 0.1787], ["N", 0.1667, 0.3333, 0.1787], ["N", 0.3333, 0.6667, 0.1787], ["N", 0.3333, 0.1667, 0.1787], ["N", 0.5, 0.5, 0.1787], ["N", 0.6667, 0.8333, 0.1787], ["N", 0.5, 0.0, 0.1787], ["N", 0.6667, 0.3333, 0.1787], ["N", 0.8333, 0.6667, 0.1787], ["N", 0.8333, 0.1667, 0.1787], ["Ga", 0.0, 0.5, 0.2202], ["Ga", 0.1667, 0.8333, 0.2202], ["Ga", 0.0, 0.0, 0.2202], ["Ga", 0.1667, 0.3333, 0.2202], ["Ga", 0.3333, 0.6667, 0.2202], ["Ga", 0.3333, 0.1667, 0.2202], ["Ga", 0.5, 0.5, 0.2202], ["Ga", 0.6667, 0.8333, 0.2202], ["Ga", 0.5, 0.0, 0.2202], ["Ga", 0.6667, 0.3333, 0.2202], ["Ga", 0.8333, 0.6667, 0.2202], ["Ga", 0.8333, 0.1667, 0.2202], ["N", 0.1667, 0.6667, 0.2338], ["N", 0.3333, 1.0, 0.2338], ["N", 0.1667, 0.1667, 0.2338], ["N", 0.3333, 0.5, 0.2338], ["N", 0.5, 0.8333, 0.2338], ["N", 0.5, 0.3333, 0.2338], ["N", 0.6667, 0.6667, 0.2338], ["N", 0.8333, 1.0, 0.2338], ["N", 0.6667, 0.1667, 0.2338], ["N", 0.8333, 0.5, 0.2338], ["N", 0.0, 0.8333, 0.2338], ["N", 1.0, 0.3333, 0.2338], ["H", 0.3333, 1.0, 0.2554], ["H", 0.1667, 0.1667, 0.2554], ["H", 0.3333, 0.5, 0.2554], ["H", 0.5, 0.8333, 0.2554], ["H", 0.6667, 0.6667, 0.2554], ["H", 0.6667, 0.1667, 0.2554], ["H", 0.8333, 0.5, 0.2554], ["H", 0.0, 0.8333, 0.2554], ["H", 1.0, 0.3333, 0.2554], ["Si", 0.6102, 0.4783, 0.6633], ["N", 0.778, 0.5134, 0.6731], ["O", 0.6514, 0.8068, 0.9652], ["O", 0.0294, 0.8076, 0.81], ["O", 0.7416, 0.8807, 0.8676], ["O", 0.5223, 0.981, 0.9629], ["N", 0.1454, 0.687, 0.7718], ["O", 0.5212, 0.8838, 0.9108], ["Al", 0.3414, 0.443, 0.8755], ["N", 0.3354, 0.3744, 0.8077], ["Si", 0.6314, 0.5612, 0.8982], ["Si", 0.0646, 0.6862, 0.8042], ["N", 0.4662, 0.0802, 0.6818], ["Si", 0.4324, 0.8711, 0.9389], ["O", 0.1959, 0.838, 0.7058], ["Si", 0.2832, 0.0455, 0.9293], ["Si", 0.212, 0.4046, 0.7913], ["N", 0.065, 0.3699, 0.8095], ["N", 0.3214, 0.5745, 0.776], ["N", 0.2574, 0.537, 0.8622], ["O", 0.1392, 0.2905, 0.6327], ["O", 0.7918, 0.676, 0.8865], ["Si", 0.2822, 0.4909, 0.7438], ["Si", 0.4076, 0.1759, 0.6973], ["O", 0.4246, 0.837, 0.7944], ["Al", 0.043, 0.9728, 0.8112], ["O", 0.5605, 0.6894, 0.8085], ["Si", 0.444, 0.9555, 0.6591], ["O", 0.7286, 0.0989, 0.8678], ["N", 0.1563, 0.6612, 0.8318], ["Al", 0.9824, 0.4911, 0.8999], ["O", 0.1861, 0.3373, 0.7586], ["Al", 0.1246, 0.4535, 0.6913], ["N", 0.3377, 0.6886, 0.9528], ["O", 0.3875, 0.7996, 0.7396], ["O", 0.2395, 0.11, 0.6821], ["Si", 0.3047, 0.693, 0.8482], ["O", 0.9987, 0.1248, 0.6769], ["O", 0.0308, 0.6512, 0.9167], ["O", 0.1113, 0.1191, 0.7251], ["Al", 0.299, 0.7492, 0.7071], ["O", 0.1069, 0.4714, 0.9197], ["N", 0.3701, 0.1754, 0.9539], ["O", 0.8581, 0.027, 0.7423], ["O", 0.2996, 0.646, 0.6293], ["O", 0.6321, 0.0373, 0.7485], ["O", 0.6881, 0.357, 0.8642], ["O", 0.9579, 0.8509, 0.7364], ["N", 0.1899, 0.5536, 0.7254], ["O", 0.4228, 0.5156, 0.7271], ["Al", 0.8054, 0.0223, 0.8398], ["Al", 0.9183, 0.3679, 0.7905], ["O", 0.1082, 0.7457, 0.965], ["N", 0.5338, 0.5865, 0.6721], ["O", 0.1894, 0.3854, 0.9617], ["Al", 0.0919, 0.4678, 0.8418], ["O", 0.9512, 0.4046, 0.8671], ["O", 0.9598, 0.4059, 0.7554], ["Al", 0.5257, 0.3493, 0.9465], ["O", 0.2058, 0.0747, 0.8312], ["Si", 0.3228, 0.731, 0.77], ["Si", 0.7283, 0.7717, 0.9407], ["Si", 0.9076, 0.6442, 0.6527], ["O", 0.1987, 0.6282, 0.6771], ["O", 0.6455, 0.4886, 0.8207], ["Si", 0.5811, 0.3971, 0.8504], ["Al", 0.8408, 0.4338, 0.6999], ["Al", 0.772, 0.2719, 0.8753], ["O", 0.109, 0.9587, 0.9372], ["O", 0.7161, 0.103, 0.7013], ["O", 0.963, 0.5951, 0.7228], ["O", 0.8364, 0.7138, 0.9574], ["Al", 0.1825, 0.9212, 0.674], ["Al", 0.0046, 0.7704, 0.9393], ["Si", 0.8164, 0.3347, 0.9492], ["Al", 0.5936, 0.1369, 0.719], ["N", 0.0276, 0.612, 0.6336], ["O", 0.2407, 0.2665, 0.8615], ["Al", 0.0104, 0.7699, 0.7131], ["N", 0.4718, 0.8186, 0.8488], ["O", 0.8226, 0.3436, 0.9139], ["Si", 0.1606, 0.3601, 0.9284], ["Al", 0.003, 0.0475, 0.9346], ["N", 0.4418, 0.1685, 0.7318], ["Al", 0.5977, 0.9118, 0.878], ["N", 0.4924, 0.3584, 0.6915], ["O", 0.8172, 0.2008, 0.9606], ["O", 0.7049, 0.3345, 0.7236], ["N", 0.232, 0.3624, 0.6904], ["N", 0.688, 0.9799, 0.8102], ["Si", 0.1967, 0.6857, 0.6454], ["Al", 0.8673, 0.8529, 0.6498], ["Si", 0.9942, 0.1612, 0.6436], ["O", 0.0495, 0.0363, 0.7779], ["Si", 0.4126, 0.4596, 0.6939], ["O", 0.4528, 0.2532, 0.8381], ["O", 0.0118, 0.9286, 0.8773], ["O", 0.5444, 0.9975, 0.6323], ["Al", 0.4322, 0.579, 0.9405], ["N", 0.2651, 0.8681, 0.6458], ["N", 0.8496, 0.898, 0.9201], ["N", 0.9855, 0.8053, 0.6743], ["O", 0.9623, 0.0405, 0.8328], ["O", 0.4502, 0.8291, 0.6786], ["O", 0.3159, 0.915, 0.9288], ["Si", 0.9925, 0.0046, 0.7464], ["Al", 0.1678, 0.0787, 0.8702], ["Si", 0.1442, 0.1861, 0.6945], ["O", 0.8607, 0.1677, 0.6333], ["O", 0.9108, 0.5324, 0.8011], ["O", 0.7011, 0.8492, 0.6432], ["O", 0.6807, 0.3444, 0.9623], ["N", 0.5934, 0.6608, 0.9197], ["N", 0.523, 0.4862, 0.8701], ["Al", 0.5868, 0.7772, 0.6744], ["O", 0.6036, 0.4546, 0.7693], ["Al", 0.7196, 0.4269, 0.7945], ["O", 0.4847, 0.476, 0.9629], ["Si", 0.7236, 0.9962, 0.7233], ["Si", 0.5427, 0.8246, 0.8145], ["Al", 0.1353, 0.6178, 0.9452], ["Si", 0.061, 0.561, 0.7453], ["Si", 0.3072, 0.246, 0.8303], ["O", 0.6208, 0.4332, 0.9168], ["O", 0.9623, 0.475, 0.9618], ["O", 0.9509, 0.3802, 0.6872], ["Si", 0.85, 0.8463, 0.8861], ["Al", 0.664, 0.0871, 0.7847], ["O", 0.3197, 0.442, 0.9144], ["N", 0.828, 0.699, 0.6306], ["O", 0.9881, 0.0124, 0.6314], ["O", 0.987, 0.0815, 0.969], ["Al", 0.5631, 0.3525, 0.7365], ["O", 0.0743, 0.2058, 0.9158], ["O", 0.6733, 0.8498, 0.7066], ["N", 0.5697, 0.4144, 0.6287], ["N", 0.7274, 0.2664, 0.7938], ["Al", 0.5213, 0.5208, 0.7985], ["O", 0.2851, 0.0972, 0.8972]]}, "definitions": "The barrier for holes is the channel's valence edge less the insulator's, and that for electrons is the insulator's conduction edge less the channel's. By our own rule, the glass's valence edge passes over one filled level for every 20 anions, which in oxides usually puts it 0.2 to 0.7 eV under the highest, and with nitrogen can put it further. Its conduction edge passes over up to as many empty levels that are spread over fewer than ten atoms.", "run_times": ["r²SCAN and HSE06 on the channel's crystal (4 atoms): 11 s on 16 vCPUs (Intel Xeon).", "melt, quench and vibrations of the glass with PET-MAD, 6 runs (126 atoms): 1,967 to 2,327 s each on 4 vCPUs (Intel Xeon).", "r²SCAN relaxation of the glass in the DFT code, 6 runs (126 atoms): 115 to 253 s each on 16 vCPUs (AMD EPYC, Intel Xeon).", "levels of the glass in the DFT code, once with HSE06 and twice with dielectric-dependent PBE0, 6 runs (126 atoms): 173 to 290 s each on 16 vCPUs (AMD EPYC, Intel Xeon).", "melt and quench of the insulator on the channel with PET-MAD, 10 runs (307 atoms): 826 to 2,222 s each on 16 vCPUs (AMD EPYC, Intel Xeon).", "r²SCAN relaxation of the stack in the DFT code, 10 runs (397 atoms): 378 to 1,148 s each on 16 vCPUs (Intel Xeon)."]}